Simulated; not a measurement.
{"formula": "Sn3GeTe4", "space_group": "P4/mmm", "property": "electron–phonon coupling and superconductivity", "method": {"name": "An attempt at harmonic phonons and their coupling to the electrons by linear response in PBEsol, with spin–orbit coupling", "program": "dft", "known_error": "In our tests on 11 heavy superconductors it gave 0.4 to 3.4 times the measured transition temperatures, and typically 0.8 times."}, "notes": ["The second relaxation and the linear response have no dispersion forces.", "The second relaxation has no spin–orbit coupling.", "It's in PBEsol since we don't run r²SCAN's linear response with spin–orbit coupling."], "caution": "The crystal's structure or ground state is in some doubt; see the notes after the results.", "values": {"electron_phonon_coupling_lambda": null, "superconducting_temperature_K": null}, "structure": {"cell": {"a": 4.416, "c": 12.463}, "sites": [["Sn", "1a", 0, 0, 0], ["Sn", "2h", 0.5, 0.5, 0.2531], ["Ge", "1b", 0, 0, 0.5], ["Te", "1c", 0.5, 0.5, 0], ["Te", "1d", 0.5, 0.5, 0.5], ["Te", "2g", 0, 0, 0.2581]], "relaxed_in": "r²SCAN+rVV10", "starting_structure": "a calculated one from the Alexandria database"}, "ground_state": {"method": "r²SCAN+rVV10", "program": "dft", "energy_above_hull_meV_per_atom": 31, "magnetic_order": "none"}, "notes_on_the_results": {"notes": ["No value is given. In PBEsol it has an imaginary harmonic phonon, of 9.8i meV at Γ. The crystal may distort, or be held by its atoms' own motion, or the functional may be wrong. Over the two modes of that frequency, Ge has 77% of the atoms' mean square displacement and Te 21%. That displacement is 100% in the plane of a and b. Of the mean square motion between Ge and its nearest neighbours (Te), 39% is along the bonds and the rest across them. For the linear response, the crystal was first relaxed again in PBEsol, where its volume is 1.9% smaller.", "The remaining notes are on the crystal's structure and ground state.", "The ground state's bands, in r²SCAN+rVV10, touch or overlap only slightly, and that functional can close a real gap."]}, "run_times": {"this_property": ["PBEsol single point, 3 runs (8 atoms): from 4 s (36 k-points) to 23 s (384 k-points) on 4 vCPUs, summing to 35 s.", "PBEsol relaxation (8 atoms, 100 k-points, 4 steps): 20 s on 4 vCPUs (Intel Xeon).", "PBEsol+SOC DFPT electron–phonon coupling with its ground state, Boltzmann resistivity and Eliashberg equations, stopped early after an imaginary phonon (8 atoms, 243 k-points, 9-point q-mesh): 24 min on 60 vCPUs (Intel Xeon).", "Together these used 24 vCPU-hours."]}}